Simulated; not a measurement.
{"formula": "RbNaLaBr5", "space_group": "C2/c", "property": "spin–orbit splittings at the band edges", "method": {"name": "r²SCAN with spin–orbit coupling", "program": "dft", "known_error": "In our tests on 11 semiconductors with no atom heavier than tellurium, r²SCAN's split-off energies were typically 5% under the measured ones (in Carrier and Wei, arXiv:cond-mat/0403409), while its gaps are usually too narrow, and its spin splittings have had only one test against measurement (Sakano et al., arXiv:1205.3005)."}, "notes": ["The bands, and so the gap, were made self-consistent with spin–orbit coupling, with no atom moved.", "The crystal has an inversion, which with time reversal keeps every level twofold, so no band's spins are split.", "Coordinates of k are in the reciprocal axes of the conventional cell.", "The remaining notes are on the crystal's structure and ground state.", "The gap of a halide in r²SCAN+rVV10 is typically 25 to 35% too narrow, by our tests."], "values": {"r²SCAN_gap_without_the_coupling_eV": 4.3, "r²SCAN_gap_with_the_coupling_eV": 4.15, "valence_top_at": "Γ", "conduction_bottom_at": "zone-boundary point k = (0.5, 0.5, 0)", "valence_spin_splitting_meV": 0, "valence_spin_splitting_coefficient_α_eV_Å": 0, "conduction_spin_splitting_meV": 0, "conduction_spin_splitting_coefficient_α_eV_Å": 0}, "structure": {"cell": {"a": 9.126, "b": 13.416, "c": 10.481, "beta": 107.22}, "sites": [["Rb", "4e", 0, 0.3642, 0.25], ["Na", "4e", 0, 0.6761, 0.25], ["La", "4a", 0, 0, 0], ["Br", "4e", 0, 0.1026, 0.25], ["Br", "8f", 0.1283, 0.1901, 0.6141], ["Br", "8f", 0.1823, 0.4363, 0.9674]], "relaxed_in": "r²SCAN+rVV10", "starting_structure": "a calculated one from the Alexandria database"}, "ground_state": {"method": "r²SCAN+rVV10", "program": "dft", "energy_above_hull_meV_per_atom": 105, "magnetic_order": "none"}, "notes_on_the_results": {"notes": ["Without the coupling, neither edge is a threefold level that lies clear of the other bands, so no split-off energy is given."]}, "run_times": {"this_property": ["r²SCAN single point (16 atoms, 18 k-points): 24 s on 4 vCPUs (Intel Xeon).", "r²SCAN single point (16 atoms, 63 k-points): 11 s on 16 vCPUs (Intel Xeon).", "r²SCAN single point with band energies, 2 runs (16 atoms, 18 k-points): 8 s (bands at 53 k-points) and 17 s (bands at 26 k-points) on 16 vCPUs.", "r²SCAN single point with band energies, 2 runs (16 atoms, 18 k-points, bands at 15 k-points): 33 to 94 s each on 4 vCPUs (Intel Xeon).", "r²SCAN+SOC single point with band energies (16 atoms, 18 k-points, with a search for the band edges over many further k-points): 20 s on 16 vCPUs (Intel Xeon).", "Together these used 25 vCPU-minutes."]}}